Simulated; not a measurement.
{"formula": "RbZnBP2O8", "space_group": "P-1", "property": "band gap", "method": {"name": "HSE06, without phonons or spin–orbit coupling, but for the values that name the coupling", "program": "dft"}, "notes": ["Coordinates of k are in the reciprocal axes of the conventional cell."], "structure": {"cell": {"a": 7.46, "b": 7.632, "c": 7.855, "alpha": 118.78, "beta": 101.7, "gamma": 103.62}, "sites": [["Rb", "2i", 0.229, 0.3367, 0.0852], ["Zn", "2i", 0.3016, 0.7058, 0.7585], ["B", "2i", 0.2016, 0.9251, 0.4314], ["P", "2i", 0.0499, 0.2211, 0.4158], ["P", "2i", 0.465, 0.8877, 0.2234], ["O", "2i", 0.0519, 0.7515, 0.4225], ["O", "2i", 0.0935, 0.818, 0.7797], ["O", "2i", 0.095, 0.0127, 0.3353], ["O", "2i", 0.2379, 0.4206, 0.5201], ["O", "2i", 0.3036, 0.8139, 0.3005], ["O", "2i", 0.3356, 0.0967, 0.6467], ["O", "2i", 0.4118, 0.6993, 0.0009], ["O", "2i", 0.4808, 0.1006, 0.2484]], "relaxed_in": "r²SCAN", "starting_structure": "a measured one from the Crystallography Open Database"}, "values": {"band_gap_eV": 6.99, "gap_type": "indirect", "valence_top_at": "zone-boundary point k = (0, 0, 0.5)", "conduction_bottom_at": "Γ", "least_direct_gap_eV": 7.04, "least_direct_gap_at": "Γ", "band_gap_with_spin_orbit_eV": 6.99}, "ground_state": {"method": "r²SCAN", "program": "dft", "energy_above_hull_meV_per_atom": 0, "band_gap_eV": 5.75, "magnetic_order": "none"}, "notes_on_the_results": {"notes": ["Spin–orbit coupling doesn't change the gap in r²SCAN on this structure, and so is taken not to change HSE06's."], "on_the_method": {"known_error": "In our tests on 19 crystals other than halides to which it gave over 6 eV, HSE06 missed the measured gap, mostly an edge of absorption, by 0.65 eV on average, and was usually too narrow."}}, "run_times": {"this_property": ["HSE06 single point with band energies (26 atoms, 3×3×3 k-mesh, bands at 8 k-points): 65 s on 16 vCPUs (AMD EPYC).", "r²SCAN+SOC single point with band energies (26 atoms, 3×3×3 k-mesh, with a search for the band edges over many further k-points): 26 s on 16 vCPUs (AMD EPYC).", "Together these used 24 vCPU-minutes.", "Of these, the runs added for a study of the band edges with spin–orbit coupling (methods run: r²SCAN+SOC) used 6.9 vCPU-minutes.", "A calculation may also rest on runs that weren't added for it."]}}